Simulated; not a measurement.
{"formula": "KYMo2O8", "space_group": "P-3m1", "property": "refractive index and optical absorption", "method": {"name": "r²SCAN by independent particles, moved to HSE06's gap, without excitons, local fields, phonons or spin–orbit coupling", "program": "dft", "known_error": "In our tests on 54 crystals with direct gaps over 1.2 eV, it missed the refractive index measured below the gap by 3% on average, while Abbe numbers were about a quarter too high, and absorption near the edge was often only half the measured."}, "notes": ["The onsets share the error of HSE06's gap. In our tests on 35 oxides of early transition metals to which it gave over 4 eV, HSE06's gap was always wider than the measured one, mostly an edge of absorption, by 1.0 eV on average.", "The remaining notes are on the crystal's structure and ground state.", "In a wide-gap oxide of Ti, V, Nb, Ta, Mo or W, the gap in r²SCAN is typically 0 to 15% below the measured edge of absorption, by our tests."], "structure": {"cell": {"a": 5.942, "c": 7.359}, "sites": [["K", "1a", 0, 0, 0], ["Y", "1b", 0, 0, 0.5], ["Mo", "2d", "1/3", "2/3", 0.2302], ["O", "2d", "1/3", "2/3", -0.0035], ["O", "6i", 0.1696, 0.8304, 0.3088]], "relaxed_in": "r²SCAN", "starting_structure": "a calculated one from the Alexandria database"}, "values": {"refractive_index_at_long_wavelengths": 1.8, "electronic_permittivity": 3.23, "refractive_index_at_589_nm": 1.84, "refractive_index_at_589_nm_by_polarisation": {"across c": 1.82, "along c": 1.87}, "birefringence_at_long_wavelengths": 0.047, "birefringence_at_589_nm": 0.049, "abbe_number": 30, "onset_of_direct_absorption_at_1_per_μm_eV": 5.63, "onset_above_band_gap_eV": 0.08, "onset_of_direct_absorption_at_10_per_μm_eV": 5.75, "direct_absorption_at_589_nm_per_μm": 0, "efficiency_of_an_ideal_solar_cell_0.5_μm_thick_by_direct_absorption_percent": 0.0}, "ground_state": {"method": "r²SCAN", "program": "dft", "energy_above_hull_meV_per_atom": 34, "magnetic_order": "none"}, "notes_on_the_results": {"notes": ["Every transition is moved up by 1.06 eV, which makes the least direct gap 5.56 eV, as in HSE06. That is also its band gap, to within 0.02 eV.", "The transition across r²SCAN's least direct gap, at Γ, is forbidden or nearly so: its Kane energy 2|p|²/m is under 0.01 eV. The first transition at that point whose mean Kane energy is 1 eV or more lies 0.07 eV higher.", "The polarisations' onsets lie close together: their spread, from where one reaches 1 per μm to where all do, is 0.03 eV.", "Up to 13 eV, the mean ε₂, smoothed by 0.1 eV, has peaks of 6.8 at 6.2 eV, 4.1 at 9.7 eV and 3.1 at 11.1 eV.", "The remaining notes are on the crystal's structure and ground state.", "The crystal lies 34 meV per atom above another structure of this formula, one from the Materials Project in space group Pbcn."]}, "run_times": {"this_property": ["HSE06 single point with band energies (12 atoms, 36 k-points, bands at 3 k-points): 23 s on 16 vCPUs (Intel Xeon).", "r²SCAN single point with independent-particle optics (12 atoms, 100 k-points, 108 bands, k·p interpolation between the k-points): 74 s on 4 vCPUs (Intel Xeon).", "r²SCAN single point with independent-particle optics (12 atoms, 100 k-points, 1 k-point for the optics, 42 empty bands): 20 s on 4 vCPUs (Intel Xeon).", "Together these used 12 vCPU-minutes."]}}